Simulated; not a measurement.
{"material": "amorphous SiO₂/largely crystalline HfO₂ with an oxide layer of 75% Ce and 25% Tc", "family": "dipole layers between amorphous silica and largely crystalline hafnia", "design": {"dopant": "Ce", "codopant": "Tc", "share": 25}, "added_cations_1e14_per_cm2": {"Ce": 5.44, "Tc": 1.81}, "method": "Learned potentials made this structure. NEP89 quenched the two films, and PET-MAD relaxed them, and then, with every mass set to 25 u, melted the middle of the stack at 5000 K, held it at 3200 K for 4.5 ps, cooled it to 1400 K in 9 ps and then to 100 K, and relaxed it. r²SCAN at 500 eV (PAW, Γ point, dipole correction) then relaxed it for up to 12 steps, towards 0.12 eV/Å. Atoms tagged 0 stayed where the potentials put them, and those tagged 2 moved as one body. The undoped stacks' and crystalline oxides' values were calculated beforehand in the DFT code, with the same PAW files. A threshold shift is the vacuum step of a blank, which is the same stack with a layer of HfO₂, less this stack's. In trials with Tc alone, no chain of bonds joined the silica to the hafnia in 8 of 11 cells. The shift of such a cell is that of two separate faces with the oxide between them, and not of a bonded gate stack.", "check_against_measurements": "This method missed its check: for six elements, differences between mean shifts were 0.32 V off, where 0.25 was allowed and predicting no change gives 0.44. That supports a large change's direction, and not its size. The other quantities are unchecked. No measured shift was compared for Ce. No measured shift was compared for Tc.", "limits": "There is no silicon channel, gate metal or fixed charge, and the layer was put at the interface by hand. The potentials have no explicit long-range electrostatics. PET-MAD's energies favour large dipoles more than r²SCAN's do, so it probably exaggerates differences between layers. The slab's free faces can set its gap. The melt's height is fixed by an assumed volume for each oxide, which the added thickness mostly repeats.", "note": "This is one small glass. Its step scatters from glass to glass by 0.6 to 1.2 V, depending on the layer, so only the mean of many is a prediction. A state's shares are as the DFT code divides it among the atoms, and another division would give other shares.", "zero_of_the_shifts": "The blank only adds HfO₂ to HfO₂, which should shift nothing, yet its vacuum step lies 0.26 ± 0.05 V from that of the stack with no layer, for an unknown cause. So the zero of these shifts is unsure by about that much, and those from the blank were mostly more negative than the measured ones.", "threshold_shift_of_all_cells_V": {"mean": -0.52, "standard_error": 0.061, "cells": 114, "mean_from_the_stack_with_no_layer": -0.253}, "left_out_of_the_mean_because": "the gap was under 0.2 eV", "r2SCAN": {"vacuum_step_hafnia_less_silica_eV": 0.775, "slab_gap_eV": 0.149, "highest_filled_state_shares": {"O": 0.95, "Si": 0.0, "Hf": 0.05, "Tc": 0.0, "Ce": 0.0}, "lowest_empty_state_shares": {"O": 0.48, "Si": 0.01, "Hf": 0.0, "Tc": 0.46, "Ce": 0.05}, "threshold_shift_V": -2.397, "largest_force_left_eV_per_angstrom": 0.078, "dopants": {"Ce": {"effective_coordination_number": 4.91, "oxygen_bond_angstrom": 2.226, "share_of_its_oxygens_on_Si": 0.27, "share_of_its_oxygens_on_Hf": 0.45}, "Tc": {"effective_coordination_number": 4.21, "oxygen_bond_angstrom": 1.746, "share_of_its_oxygens_on_Si": 0.11, "share_of_its_oxygens_on_Hf": 0.33}}, "Si_O_Si_bridges": 44, "oxygens_on_one_Si": 8, "O_O_bonds": 0}, "structure_from_the_learned_potentials": {"cell_angstrom": [10.5, 10.5, 30.0], "elements": "O Si O Si O O O Si Si Si Si O O O O O O O Si O O O O O O O O Si Si O O O Si Si Si Si O O O O O Si O Si Si O O Si O O O Si Si Si O O Si O O O O O O O O O O Si Si O O Si O O O O Hf O Hf O Hf O O O O O O O Hf O O O O Hf O Hf Hf Hf Hf Hf O O O O O O O O Hf Hf O O O O O O O O Hf Hf O O Hf O Hf O O Hf O Hf O Hf O O Hf O Hf O Hf Hf O Hf O O O Tc O O O Tc O O Ce O O Ce Ce O O O O O O O O Ce O Ce Ce O O", "tags": "111000110111011110001100110111010010110011110001111000000001000001000001122112111111121221121221221122221211112111222112122222222112112122121122111111111111111111111111111", "positions_angstrom": [[3.264, 2.343, 14.895], [5.442, 10.122, 12.796], [7.445, 2.599, 10.073], [8.991, 2.382, 6.266], [5.299, 9.043, 7.165], [9.316, 6.219, 5.18], [2.42, 1.658, 10.644], [0.876, 1.808, 11.222], [4.609, 7.704, 7.748], [0.489, 4.689, 10.285], [7.715, 10.115, 11.205], [7.042, 8.657, 10.853], [9.418, 9.768, 7.527], [6.456, 0.456, 11.8], [7.055, 5.444, 9.73], [0.124, 3.266, 11.038], [4.295, 5.17, 9.511], [3.86, 3.095, 8.053], [1.38, 1.75, 6.625], [6.755, 5.609, 5.172], [8.866, 10.162, 12.379], [4.795, 7.902, 9.346], [10.026, 8.776, 5.179], [5.055, 3.831, 5.913], [5.61, 4.007, 11.529], [8.368, 0.278, 9.899], [8.08, 2.36, 7.62], [5.49, 8.109, 10.796], [10.409, 10.286, 12.959], [0.154, 0.658, 10.337], [10.437, 7.407, 7.378], [0.528, 1.314, 12.738], [5.292, 5.45, 5.846], [2.692, 6.386, 6.197], [2.553, 0.696, 9.278], [8.342, 5.941, 8.806], [5.471, 6.612, 11.433], [9.682, 5.337, 9.584], [0.071, 2.704, 6.538], [8.96, 0.892, 5.561], [1.806, 4.311, 9.48], [3.517, 0.741, 14.814], [0.954, 5.806, 11.405], [0.684, 9.617, 10.474], [9.948, 10.167, 6.029], [8.339, 5.241, 7.365], [8.464, 3.611, 5.347], [7.644, 1.451, 8.966], [2.025, 9.685, 9.63], [0.83, 9.281, 12.043], [6.301, 9.336, 13.915], [4.161, 2.634, 6.531], [5.199, 0.071, 7.68], [8.218, 5.172, 5.746], [0.951, 0.298, 6.027], [2.693, 2.35, 5.859], [10.4, 7.28, 5.747], [2.547, 5.174, 7.29], [3.906, 0.121, 8.658], [10.228, 8.514, 9.834], [8.208, 7.57, 8.646], [5.4, 6.366, 7.213], [3.919, 6.022, 5.163], [6.625, 0.3, 8.388], [1.715, 1.569, 8.188], [6.955, 2.416, 13.601], [4.995, 1.237, 6.554], [9.597, 8.398, 8.377], [3.162, 4.442, 8.618], [3.12, 7.67, 7.091], [1.366, 6.71, 5.345], [5.592, 5.252, 10.514], [0.112, 9.73, 21.099], [1.803, 9.723, 24.833], [1.804, 6.225, 24.837], [9.142, 6.109, 19.078], [4.387, 1.238, 20.5], [1.802, 2.723, 24.834], [6.823, 9.926, 19.322], [0.034, 6.111, 21.211], [4.548, 7.965, 20.688], [5.526, 2.684, 21.278], [0.455, 8.175, 18.922], [6.94, 9.637, 17.271], [5.058, 0.506, 18.7], [4.208, 4.476, 22.824], [5.474, 9.808, 21.071], [9.458, 4.481, 22.823], [2.954, 7.974, 24.409], [6.817, 6.061, 16.41], [9.16, 1.314, 16.258], [9.462, 7.973, 22.824], [4.378, 0.661, 13.41], [2.951, 0.974, 24.406], [6.729, 0.976, 23.02], [4.678, 5.714, 16.725], [0.368, 9.723, 23.304], [5.619, 6.225, 23.308], [5.598, 4.43, 20.208], [9.837, 7.821, 20.46], [9.455, 0.98, 22.821], [1.483, 4.476, 23.019], [9.495, 9.727, 24.772], [9.493, 2.728, 24.774], [2.729, 8.333, 20.381], [9.496, 6.225, 24.779], [7.887, 0.884, 20.074], [4.546, 0.621, 16.122], [3.865, 2.402, 17.296], [0.036, 2.066, 17.494], [6.733, 4.476, 23.018], [2.012, 1.785, 17.383], [1.014, 7.05, 14.061], [4.719, 5.53, 14.541], [4.205, 0.975, 22.824], [7.056, 6.225, 24.837], [4.246, 9.726, 24.781], [2.468, 10.035, 14.931], [9.746, 1.106, 20.58], [8.2, 0.976, 24.405], [3.008, 4.346, 16.957], [4.246, 6.223, 24.777], [8.205, 7.974, 24.408], [1.488, 7.974, 23.018], [2.951, 4.473, 24.408], [7.052, 2.727, 24.835], [6.736, 7.974, 23.02], [5.615, 2.726, 23.307], [7.054, 9.724, 24.834], [1.694, 9.727, 19.392], [8.099, 8.443, 19.659], [5.616, 9.724, 23.308], [7.532, 4.339, 20.3], [0.535, 3.932, 16.524], [0.366, 2.726, 23.304], [5.315, 8.352, 18.88], [8.203, 4.476, 24.407], [1.48, 0.974, 23.017], [4.732, 9.336, 17.192], [0.368, 6.226, 23.308], [5.358, 6.197, 21.186], [9.464, 4.472, 20.438], [4.21, 7.981, 22.826], [4.242, 2.725, 24.776], [8.169, 7.886, 15.198], [1.395, 5.307, 17.216], [7.171, 5.062, 13.398], [9.745, 9.036, 16.798], [5.283, 3.613, 16.301], [0.019, 6.258, 12.929], [5.086, 5.484, 18.601], [4.281, 2.945, 19.185], [8.435, 7.173, 17.442], [0.1, 0.534, 18.838], [9.688, 3.071, 18.939], [5.164, 3.519, 14.163], [6.487, 6.952, 14.351], [10.331, 9.826, 14.464], [2.586, 6.646, 16.649], [0.014, 2.812, 21.243], [4.892, 7.75, 16.045], [2.724, 9.383, 17.652], [4.652, 9.077, 11.789], [2.53, 0.789, 20.329], [9.153, 7.165, 12.544], [8.29, 10.118, 15.495], [1.255, 5.247, 18.873], [1.196, 8.596, 16.102], [7.749, 3.47, 12.064], [0.12, 6.47, 16.584], [9.974, 4.758, 13.497]]}, "structure_after_r2SCAN": {"cell_angstrom": [10.5, 10.5, 30.0], "elements": "O Si O Si O O O Si Si Si Si O O O O O O O Si O O O O O O O O Si Si O O O Si Si Si Si O O O O O Si O Si Si O O Si O O O Si Si Si O O Si O O O O O O O O O O Si Si O O Si O O O O Hf O Hf O Hf O O O O O O O Hf O O O O Hf O Hf Hf Hf Hf Hf O O O O O O O O Hf Hf O O O O O O O O Hf Hf O O Hf O Hf O O Hf O Hf O Hf O O Hf O Hf O Hf Hf O Hf O O O Tc O O O Tc O O Ce O O Ce Ce O O O O O O O O Ce O Ce Ce O O", "tags": "111000110111011110001100110111010010110011110001111000000001000001000001122112111111121221121221221122221211112111222112122222222112112122121122111111111111111111111111111", "positions_angstrom": [[2.882, 2.406, 14.578], [5.289, 10.2, 12.756], [7.253, 2.676, 10.031], [8.991, 2.382, 6.266], [5.299, 9.043, 7.165], [9.316, 6.219, 5.18], [2.394, 1.645, 10.655], [0.841, 1.779, 11.217], [4.609, 7.704, 7.748], [0.467, 4.65, 10.273], [7.626, 10.205, 11.201], [6.992, 8.739, 10.825], [9.418, 9.768, 7.527], [6.342, 0.529, 11.78], [7.034, 5.476, 9.709], [0.099, 3.226, 10.994], [4.284, 5.216, 9.477], [3.86, 3.095, 8.053], [1.38, 1.75, 6.625], [6.755, 5.609, 5.172], [8.759, 10.24, 12.381], [4.769, 7.914, 9.336], [10.026, 8.776, 5.179], [5.055, 3.831, 5.913], [5.476, 4.052, 11.517], [8.327, 0.416, 9.948], [8.08, 2.36, 7.62], [5.46, 8.148, 10.78], [10.304, 10.292, 12.975], [0.142, 0.627, 10.318], [10.437, 7.407, 7.378], [0.464, 1.299, 12.73], [5.292, 5.45, 5.846], [2.692, 6.386, 6.197], [2.546, 0.685, 9.289], [8.342, 5.941, 8.806], [5.468, 6.652, 11.413], [9.685, 5.332, 9.564], [0.071, 2.704, 6.538], [8.96, 0.892, 5.561], [1.804, 4.318, 9.482], [3.209, 0.814, 14.682], [0.885, 5.732, 11.459], [0.676, 9.598, 10.497], [9.948, 10.167, 6.029], [8.339, 5.241, 7.365], [8.464, 3.611, 5.347], [7.568, 1.525, 8.978], [2.039, 9.673, 9.679], [0.723, 9.267, 12.073], [6.117, 9.436, 13.897], [4.161, 2.634, 6.531], [5.199, 0.071, 7.68], [8.218, 5.172, 5.746], [0.951, 0.298, 6.027], [2.693, 2.35, 5.859], [10.4, 7.28, 5.747], [2.547, 5.174, 7.29], [3.906, 0.121, 8.658], [10.24, 8.499, 9.824], [8.208, 7.57, 8.646], [5.4, 6.366, 7.213], [3.919, 6.022, 5.163], [6.625, 0.3, 8.388], [1.715, 1.569, 8.188], [6.613, 2.39, 13.707], [4.995, 1.237, 6.554], [9.597, 8.398, 8.377], [3.162, 4.442, 8.618], [3.12, 7.67, 7.091], [1.366, 6.71, 5.345], [5.576, 5.281, 10.496], [-0.226, 9.814, 21.012], [1.479, 9.841, 24.741], [1.48, 6.343, 24.745], [8.754, 6.215, 19.035], [4.027, 1.342, 20.494], [1.477, 2.84, 24.741], [6.455, 10.074, 19.216], [-0.32, 6.231, 21.11], [4.214, 8.076, 20.61], [5.268, 2.751, 21.183], [0.024, 8.269, 18.855], [6.561, 9.796, 17.157], [4.679, 0.73, 18.574], [3.884, 4.593, 22.732], [5.133, 9.947, 20.953], [9.133, 4.598, 22.73], [2.63, 8.092, 24.317], [6.445, 6.147, 16.345], [8.918, 1.435, 16.105], [9.137, 8.091, 22.732], [4.151, 0.678, 13.318], [2.626, 1.091, 24.314], [6.404, 1.094, 22.928], [4.322, 5.824, 16.69], [0.044, 9.841, 23.212], [5.294, 6.342, 23.216], [5.258, 4.54, 20.215], [9.416, 7.925, 20.425], [9.13, 1.097, 22.729], [1.159, 4.593, 22.927], [9.17, 9.845, 24.68], [9.168, 2.845, 24.681], [2.379, 8.281, 20.258], [9.172, 6.343, 24.687], [7.581, 0.972, 19.954], [4.213, 0.783, 16.008], [3.594, 2.445, 17.398], [-0.272, 2.143, 17.44], [6.408, 4.594, 22.926], [1.716, 1.939, 17.257], [0.86, 6.998, 14.08], [4.438, 5.577, 14.497], [3.88, 1.092, 22.731], [6.731, 6.342, 24.744], [3.921, 9.844, 24.689], [2.218, 10.069, 14.844], [9.424, 1.204, 20.505], [7.875, 1.093, 24.313], [2.677, 4.443, 16.95], [3.921, 6.34, 24.685], [7.88, 8.092, 24.316], [1.164, 8.092, 22.925], [2.626, 4.59, 24.315], [6.728, 2.845, 24.742], [6.411, 8.091, 22.927], [5.29, 2.844, 23.215], [6.73, 9.841, 24.742], [1.336, 9.739, 19.403], [7.689, 8.547, 19.538], [5.292, 9.842, 23.216], [7.197, 4.438, 20.229], [0.199, 4.025, 16.426], [0.041, 2.843, 23.212], [4.912, 8.531, 18.768], [7.878, 4.593, 24.315], [1.155, 1.092, 22.925], [4.358, 9.467, 17.075], [0.043, 6.344, 23.216], [5.085, 6.352, 21.09], [9.136, 4.56, 20.386], [3.886, 8.098, 22.734], [3.918, 2.842, 24.684], [7.903, 7.913, 15.156], [1.064, 5.359, 17.154], [7.043, 5.059, 13.359], [9.363, 9.166, 16.78], [4.904, 3.644, 16.29], [-0.102, 6.208, 12.933], [4.78, 5.555, 18.539], [3.815, 3.079, 19.252], [8.096, 7.278, 17.435], [-0.185, 0.629, 18.759], [9.349, 3.167, 18.836], [4.774, 3.52, 14.176], [6.22, 6.991, 14.342], [10.116, 9.83, 14.464], [2.26, 6.76, 16.663], [-0.304, 2.91, 21.138], [4.552, 7.86, 15.974], [2.34, 9.506, 17.59], [4.581, 9.111, 11.734], [2.197, 0.793, 20.28], [9.068, 7.126, 12.49], [7.98, 10.22, 15.43], [0.854, 5.24, 18.808], [0.859, 8.689, 16.136], [7.516, 3.398, 12.209], [-0.198, 6.597, 16.593], [9.804, 4.739, 13.513]]}, "run_times": ["melt and quench of 2 cells with the learned potential PET-MAD, 64 runs (171 atoms): 2,659 to 7,281 s each on 4 vCPUs (AMD EPYC, Intel Xeon).", "r²SCAN relaxation, 127 runs (171 atoms): 703 to 15,956 s each on 16 vCPUs (AMD EPYC, Intel Xeon).", "HSE06 single point, 4 runs (171 atoms): 905 to 3,491 s each on 16 vCPUs (AMD EPYC, Intel Xeon).", "r²SCAN relaxation, with no result as it passed its time limit: 21,604 s on 16 vCPUs (AMD EPYC)."]}